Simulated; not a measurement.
{"formula": "ScAgSn2", "space_group": "P4/mmm", "property": "Bader charges", "method": {"name": "r²SCAN, with Bader's analysis of the density", "program": "our DFT code", "known_error": "In our tests on over 100 crystals, our DFT code's and VASP's mean charges of an element differed by 0.01 e in the median, and by about 0.3 e at most, in perchlorates, where our DFT code's match a calculation with all the electrons."}, "notes": ["A Bader charge is not an oxidation state: in a salt it's usually smaller, and in an alloy it also counts how the atoms share the space.", "Our own script averages the atoms' charges, and gives any maximum of the density on a bond between two like atoms of a non-metal or metalloid to those atoms.", "Electrons between the atoms, as in an electride, count as an atom's unless the density has a maximum there.", "The values leave out spin–orbit coupling.", "The remaining notes are on the crystal's structure and ground state.", "r²SCAN puts grey tin, the reference for Sn, about 0.1 eV per atom too far below white tin, the metal (against the real difference in Mehl et al., arXiv:2010.07168). So a metal's formation energy can be about 0.1 eV too high for each Sn atom, as our fit to measured intermetallics also finds, with a wide scatter. That changes its energy above the hull only where elemental Sn is a competing phase."], "values": {"mean_charges_e": {"Sc": 1.44, "Ag": -0.44, "Sn": -0.5}, "mean_basin_volumes_Å3": {"Sc": 12.4, "Ag": 21.4, "Sn": 26.2}}, "structure": {"cell": {"a": 4.54, "c": 4.189}, "sites": [["Sc", "1a", 0, 0, 0], ["Ag", "1c", 0.5, 0.5, 0], ["Sn", "2e", 0, 0.5, 0.5]], "relaxed_in": "r²SCAN", "starting_structure": "a calculated one, made by putting other elements into a structure from the Materials Project or the Crystallography Open Database and relaxing it with the learned potential PET-OMat"}, "ground_state": {"method": "r²SCAN", "program": "our DFT code", "energy_above_hull_meV_per_atom": 55, "magnetic_order": "none"}, "run_times": {"this_property": ["Our DFT code, r²SCAN single point with Bader charges (4 atoms, 2,420 k-points): 18 s on 4 vCPUs (AMD EPYC)."]}}